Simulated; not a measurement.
{"formula": "Ba8PdPtAg2", "space_group": "P2/m", "property": "Bader charges", "method": {"name": "r²SCAN, with Bader's analysis of the density", "program": "our DFT code", "known_error": "In our tests on over 100 crystals, our DFT code's and VASP's mean charges of an element differed by 0.01 e in the median, and by about 0.3 e at most, in perchlorates, where our DFT code's match a calculation with all the electrons."}, "notes": ["A Bader charge is not an oxidation state: in a salt it's usually smaller, and in an alloy it also counts how the atoms share the space.", "Our own script averages the atoms' charges, and gives any maximum of the density on a bond between two like atoms of a non-metal or metalloid to those atoms.", "Electrons between the atoms, as in an electride, count as an atom's unless the density has a maximum there.", "The values leave out spin–orbit coupling."], "structure": {"cell": {"a": 7.695, "b": 9.561, "c": 7.833, "beta": 90.43}, "sites": [["Ba", "2m", 0.2692, 0, 0.3077], ["Ba", "2n", 0.2668, 0.5, 0.3046], ["Ba", "4o", 0.2096, 0.2534, 0.826], ["Pd", "1a", 0, 0, 0], ["Pt", "1b", 0, 0.5, 0], ["Ag", "2l", 0.5, 0.2509, 0.5]], "relaxed_in": "r²SCAN", "starting_structure": "a calculated one from the Alexandria database"}, "values": {"mean_charges_e": {"Ba": 0.89, "Pd": -1.84, "Pt": -2.01, "Ag": -1.65}, "mean_basin_volumes_Å3": {"Ba": 45.1, "Pd": 50.4, "Pt": 50.7, "Ag": 57.2}}, "ground_state": {"method": "r²SCAN", "program": "our DFT code", "energy_above_hull_meV_per_atom": 30, "magnetic_order": "none"}, "run_times": {"this_property": ["Our DFT code, r²SCAN single point with Bader charges (12 atoms, 150 k-points): 31 s on 16 vCPUs (AMD EPYC)."]}}